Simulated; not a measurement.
{"material": "TiNi₃ on GaP(001)", "family": "metallic compounds on III–V and II–VI semiconductors", "design": {"semiconductor": "GaP", "face": "(001)", "contact": "TiNi3"}, "name": "TiNi₃ on GaP(001)", "semiconductor": "GaP", "semiconductor_face": "(001)", "contact": "TiNi3", "contact_structure": "relaxed from COD 1010452", "contact_space_group": "P6_3/mmc", "spin": "none, so any magnetic order is left out", "terminating_element": null, "segregated_element": null, "method": "Periodic cells of alternating semiconductor and contact, each with two interfaces and its own orientation of the contact, which takes the strain. The learned potential PET-MAD chose each cell's endings and arrangement. Our DFT code then relaxed all but the semiconductor's middle in r²SCAN (PAW, 480 eV). A barrier joins r²SCAN's Fermi level to the bulk's HSE06 band edges through the electrostatic potential in that middle, with spin–orbit coupling in the valence edge. It and the interface energy are means of the cell's two interfaces. The interface energy is against the bulk semiconductor and the strained contact, whose strain energy is the learned potential's, at the chemical potentials given, which are in the middle of any range that is left free, and against the pure element for any added atoms. That with no reservoir has each cell at the potentials that favour it least, of those that the two crystals allow. A relaxation has settled once its forces are under 0.12 eV/Å and the next step promises under 0.03 eV, or once they are under 0.35 eV/Å and two steps have gained under 0.03 eV.", "check_against_measurements": {"summary": "This method failed its comparison with measurements on such contacts. Against 47 published barriers of cleanly laid contacts on III–V crystals, nearly all pure metals and two on an antimony-covered face, it was 0.30 eV off (root mean square), and 0.19 eV too low on average. The difference between two contacts on one crystal was 0.22 eV off, which is worse than the 0.17 eV of predicting none, though the difference between two semiconductors under one metal did beat that. These compounds, the ordered alloys and interface energies are unchecked. So these values are this method's, and aren't known to be a real contact's.", "properties": {}}, "notes": ["every interface is clean and at 0 K; the search lets the outer 3 to 4 Å of each crystal mix, which for a reactive metal can take up most or all of the contact, as that may be only 11 Å thick", "the search is short and can miss the lowest arrangement, and the barriers have no image lowering or band bending", "the k-mesh is shifted to leave out the zone's centre, so states at a band's very edge aren't sampled; a negative barrier means that the Fermi level lies in the band, and its size is rough", "VASP supplied the band edges' small steps from the k-mesh to the true extrema, and the spin–orbit shift"], "caution": "Some of these results are doubtful; see the notes after them.", "electron_barrier_eV": 1.18, "hole_barrier_eV": 1.05, "hse06_band_gap_eV": 2.23, "interface_energy_J_per_m2": 0.77, "interface_energy_with_no_reservoir_J_per_m2": 1.11, "values_are": "means over the cells", "cells_without_a_result": 0, "barrier_standard_error_eV": 0.14, "barrier_standard_error_is": "from the 0.14 eV by which such a contact's cells usually scatter", "chemical_potentials_against_the_elements_eV": {"Ga": -0.53, "P": -0.53, "Ti": -0.94, "Ni": -0.31}, "cells": [{"contact_face": "(10-10)", "contact_strains_percent": [1.7, -6.5], "area_angstrom2": 118.8, "formula": "Ga64Ni100P73Ti33", "electron_barrier_eV": 1.18, "hole_barrier_eV": 1.05, "interface_energy_J_per_m2": 0.77, "rough_electron_barriers_at_the_semiconductors_upper_and_lower_faces_from_the_field_in_its_middle_eV": [1.24, 1.13], "k_mesh": [4, 2, 1], "largest_force_eV_per_angstrom": 0.089, "relaxation_settled": true, "thickest_mixed_layer_angstrom": 1.8, "contact_atoms": 133, "contact_atoms_over_3.6_angstrom_from_the_semiconductors": 70, "structure_from_the_learned_potential": {"lattice_angstrom": [[7.707, 0.0, 0.0], [0.0, 15.415, 0.0], [-0.001, 2.158, 35.565]], "species": ["Ni", "Ni", "Ni", "Ni", "Ni", "Ni", "Ni", "Ni", "Ni", "Ni", "Ni", "Ni", "Ti", "Ti", "Ti", "Ti", "Ti", "Ti", "Ni", "Ni", "Ni", "Ni", "Ni", "Ni", "Ti", "Ni", "Ni", "Ti", "P", "P", "P", "P", "P", "Ni", "Ni", "Ni", "Ni", "Ni", "Ni", "P", "Ni", "Ni", "Ni", "Ni", "P", "Ni", "Ni", "Ni", "Ni", "P", "P", "Ti", "Ga", "Ga", "Ga", "Ga", "Ga", "Ga", "Ga", "Ga", "P", "P", "P", "P", "P", "P", "P", "P", "Ga", "Ga", "Ga", "Ga", "Ga", "Ga", "Ga", "Ga", "P", "P", "P", "P", "P", "P", "P", "P", "Ga", "Ga", "Ga", "Ga", "Ga", "Ga", "Ga", "Ga", "P", "P", "P", "P", "P", "P", "P", "P", "Ga", "Ga", "Ga", "Ga", "Ga", "Ga", "Ga", "Ga", "P", "P", "P", "P", "P", "P", "P", "P", "Ga", "Ga", "Ga", "Ga", "Ga", "Ga", "Ga", "Ga", "P", "P", "P", "P", "P", "P", "P", "P", "Ga", "Ga", "Ga", "Ga", "Ga", "Ga", "Ga", "Ga", "P", "P", "P", "P", "P", "P", "P", "P", "Ga", "Ga", "Ga", "Ga", "Ga", "Ga", "Ga", "Ga", "P", "P", "P", "P", "P", "P", "P", "P", "Ga", "Ga", "Ga", "Ga", "Ga", "Ga", "Ga", "Ga", "P", "P", "P", "P", "P", "P", "P", "P", "Ni", "Ni", "Ni", "Ni", "Ni", "Ni", "Ti", "Ti", "Ti", "Ti", "Ti", "Ti", "Ni", "Ni", "Ni", "Ni", "Ni", "Ni", "Ti", "Ti", "Ti", "Ni", "Ni", "Ni", "Ni", "Ni", "Ni", "Ni", "Ni", "Ni", "Ni", "Ni", "Ni", "Ni", "Ni", "Ni", "Ni", "Ni", "Ni", "Ti", "Ti", "Ti", "Ni", "Ni", "Ni", "Ni", "Ni", "Ni", "Ni", "Ni", "Ni", "Ti", "Ti", "Ti", "Ti", "Ti", "Ti", "Ni", "Ni", "Ni", "Ni", "Ni", "Ni", "Ni", "Ni", "Ni", "Ti", "Ti", "Ti", "Ni", "Ni", "Ni", "Ni", "Ni", "Ni", "Ni", "Ni", "Ni", "Ni", "Ni", "Ni", "Ni", "Ni", "Ni", "Ni", "Ni", "Ni", "Ti", "Ti", "Ti"], "cartesian_positions_angstrom": [[-0.001, 4.806, -14.544], [-0.002, 15.069, -14.534], [-0.002, 7.601, -14.455], [-0.001, 2.391, -14.483], [-0.001, 12.629, -14.428], [-0.001, 10.043, -14.372], [1.931, 13.912, -13.704], [5.774, 13.913, -13.699], [1.861, 3.573, -13.644], [5.844, 3.574, -13.644], [1.899, 8.781, -13.643], [5.805, 8.784, -13.64], [1.963, 11.37, -13.612], [5.742, 11.371, -13.611], [1.827, 1.036, -13.605], [5.877, 1.036, -13.607], [5.972, 6.164, -13.533], [1.732, 6.163, -13.533], [3.854, 7.423, -13.01], [3.852, 4.85, -12.918], [3.853, 15.222, -12.882], [3.854, 2.313, -12.847], [3.851, 9.92, -12.855], [3.852, 12.808, -12.805], [-0.0, 13.98, -12.299], [0.0, 11.409, -12.131], [0.0, 4.344, -12.161], [0.0, 8.443, -12.068], [5.56, 4.418, -11.563], [2.147, 4.418, -11.56], [-0.001, 0.962, -11.558], [5.395, 7.9, -11.505], [2.313, 7.899, -11.505], [5.82, 15.27, -11.389], [1.887, 15.27, -11.386], [1.632, 2.365, -11.255], [6.074, 2.366, -11.256], [5.824, 10.096, -11.24], [1.878, 10.094, -11.233], [3.851, 11.282, -11.177], [2.071, 12.806, -11.138], [5.638, 12.808, -11.141], [6.54, 6.186, -10.868], [1.166, 6.185, -10.867], [3.853, 14.292, -10.792], [3.849, 6.218, -10.721], [3.853, 1.101, -10.664], [3.854, 3.487, -10.626], [3.853, 9.052, -10.405], [-0.0, 12.539, -10.149], [-0.004, 10.299, -10.082], [7.698, 4.137, -9.72], [5.396, 1.85, -9.034], [2.311, 1.853, -9.034], [5.314, 5.878, -8.832], [2.389, 5.874, -8.829], [5.715, 13.422, -8.826], [1.984, 13.42, -8.822], [5.472, 9.638, -8.763], [2.232, 9.636, -8.762], [1.882, 3.819, -7.625], [5.831, 3.822, -7.626], [5.79, 0.001, -7.564], [1.92, 0.002, -7.564], [1.93, 7.711, -7.438], [5.779, 7.714, -7.44], [1.983, 11.546, -7.412], [5.725, 11.548, -7.413], [3.855, 11.565, -6.044], [3.856, -0.021, -6.156], [3.855, 3.857, -6.179], [3.855, 7.728, -6.094], [0.001, 11.554, -6.121], [0.001, 0.001, -6.153], [0.002, 3.853, -6.134], [0.0, 7.706, -6.113], [3.854, 13.488, -4.769], [3.854, 1.927, -4.769], [3.854, 5.781, -4.769], [3.854, 9.634, -4.769], [0.0, 13.488, -4.769], [0.0, 1.927, -4.769], [0.0, 5.781, -4.769], [0.0, 9.634, -4.769], [5.781, 9.634, -3.406], [5.781, 13.488, -3.406], [5.781, 1.927, -3.406], [5.781, 5.781, -3.406], [1.927, 9.634, -3.406], [1.927, 13.488, -3.406], [1.927, 1.927, -3.406], [1.927, 5.781, -3.406], [5.781, 11.561, -2.044], [5.781, 0.0, -2.044], [5.781, 3.854, -2.044], [5.781, 7.708, -2.044], [1.927, 11.561, -2.044], [1.927, 0.0, -2.044], [1.927, 3.854, -2.044], [1.927, 7.708, -2.044], [0.0, 7.708, -0.681], [0.0, 11.561, -0.681], [0.0, 0.0, -0.681], [0.0, 3.854, -0.681], [3.854, 7.708, -0.681], [3.854, 11.561, -0.681], [3.854, 0.0, -0.681], [3.854, 3.854, -0.681], [0.0, 9.634, 0.681], [0.0, 13.488, 0.681], [0.0, 1.927, 0.681], [0.0, 5.781, 0.681], [3.854, 9.634, 0.681], [3.854, 13.488, 0.681], [3.854, 1.927, 0.681], [3.854, 5.781, 0.681], [1.927, 5.781, 2.044], [1.927, 9.634, 2.044], [1.927, 13.488, 2.044], [1.927, 1.927, 2.044], [5.781, 5.781, 2.044], [5.781, 9.634, 2.044], [5.781, 13.488, 2.044], [5.781, 1.927, 2.044], [1.927, 7.708, 3.406], [1.927, 11.561, 3.406], [1.927, 0.0, 3.406], [1.927, 3.854, 3.406], [5.781, 7.708, 3.406], [5.781, 11.561, 3.406], [5.781, 0.0, 3.406], [5.781, 3.854, 3.406], [3.854, 3.854, 4.769], [3.854, 7.708, 4.769], [3.854, 11.561, 4.769], [3.854, 0.0, 4.769], [7.708, 3.854, 4.769], [7.708, 7.708, 4.769], [7.708, 11.561, 4.769], [7.708, 0.0, 4.769], [3.852, 5.781, 6.189], [3.852, 9.609, 6.118], [3.853, 13.487, 6.101], [3.852, 1.951, 6.119], [7.706, 5.78, 6.154], [7.707, 9.623, 6.136], [7.706, 13.487, 6.123], [7.705, 1.937, 6.135], [5.767, 13.487, 7.462], [1.939, 13.487, 7.461], [5.768, 9.617, 7.482], [5.768, 1.947, 7.482], [1.939, 9.618, 7.483], [1.937, 1.945, 7.482], [1.9, 5.782, 7.552], [5.805, 5.784, 7.551], [5.732, 11.545, 8.796], [1.974, 11.546, 8.796], [1.973, 0.013, 8.793], [5.731, 0.013, 8.792], [5.798, 7.729, 8.931], [5.796, 3.838, 8.927], [1.908, 3.835, 8.927], [1.911, 7.728, 8.929], [-0.001, 11.541, 10.028], [-0.002, 0.015, 10.022], [3.854, 11.555, 10.244], [3.854, 15.413, 10.238], [3.852, 3.878, 10.279], [3.854, 7.684, 10.283], [0.002, 7.743, 10.341], [7.706, 3.825, 10.339], [0.001, 13.487, 11.262], [3.854, 1.915, 11.649], [3.855, 9.64, 11.662], [3.858, 13.485, 11.69], [3.855, 5.778, 11.726], [0.003, 5.783, 11.818], [0.003, 9.989, 11.818], [-0.001, 1.556, 11.817], [5.778, 10.759, 12.895], [1.927, 0.783, 12.885], [1.93, 10.758, 12.892], [5.78, 0.779, 12.886], [5.77, 5.774, 12.928], [1.939, 5.776, 12.93], [5.965, 3.235, 12.984], [1.742, 3.238, 12.983], [1.745, 8.303, 12.996], [5.963, 8.304, 12.997], [6.02, 13.468, 12.984], [1.688, 13.469, 12.985], [3.853, 12.144, 13.632], [3.852, 14.806, 13.623], [3.853, 7.022, 13.767], [3.853, 4.522, 13.759], [3.853, 9.618, 13.819], [3.853, 1.925, 13.802], [-0.002, 10.868, 14.295], [-0.002, 0.664, 14.29], [-0.002, 5.772, 14.401], [-0.001, 3.224, 14.669], [-0.001, 8.32, 14.681], [-0.002, 13.47, 14.7], [5.781, 12.14, 15.131], [1.923, 12.141, 15.13], [1.922, 14.803, 15.117], [5.782, 14.804, 15.117], [5.781, 4.496, 15.202], [1.923, 7.046, 15.213], [1.924, 4.496, 15.202], [5.782, 7.046, 15.212], [1.918, 9.598, 15.233], [1.916, 1.941, 15.214], [5.787, 9.599, 15.233], [5.788, 1.94, 15.213], [3.852, 10.906, 15.868], [3.852, 0.629, 15.841], [3.852, 5.769, 15.902], [3.851, 13.475, 15.836], [3.852, 8.318, 15.969], [3.852, 3.221, 15.953], [-0.002, 12.182, 16.668], [-0.002, 1.935, 16.685], [-0.002, 7.072, 16.705], [-0.002, 14.762, 16.658], [-0.002, 4.472, 16.696], [-0.003, 9.604, 16.703], [1.93, 13.472, 17.371], [1.92, 3.203, 17.439], [1.922, 8.336, 17.462], [1.943, 0.625, 17.433], [1.948, 5.768, 17.475], [1.942, 10.908, 17.47], [5.759, 0.624, 17.435], [5.754, 5.768, 17.476], [5.76, 10.908, 17.472], [5.773, 13.473, 17.373], [5.782, 3.203, 17.441], [5.78, 8.337, 17.464], [3.851, 14.689, 18.192], [3.851, 4.414, 18.249], [3.851, 9.548, 18.255], [3.852, 12.266, 18.212], [3.852, 1.981, 18.219], [3.852, 7.114, 18.257], [-0.002, 13.462, 18.888], [-0.003, 3.22, 18.928], [-0.003, 8.341, 18.939], [-0.002, 0.611, 18.96], [-0.003, 5.769, 18.962], [-0.002, 10.924, 19.006], [5.779, 14.747, 19.668], [5.766, 4.471, 19.69], [5.774, 9.606, 19.72], [1.924, 14.748, 19.668], [1.936, 4.471, 19.69], [1.928, 9.607, 19.72], [5.771, 1.922, 19.66], [5.759, 7.06, 19.696], [5.782, 12.211, 19.709], [1.932, 1.921, 19.66], [1.943, 7.058, 19.695], [1.922, 12.209, 19.709], [3.851, 13.485, 20.368], [3.851, 3.19, 20.425], [3.851, 8.315, 20.444], [3.851, 0.641, 20.392], [3.85, 5.746, 20.495], [3.851, 10.901, 20.38]]}, "structure_relaxed_in_r2scan": {"lattice_angstrom": [[7.707, 0.0, 0.0], [0.0, 15.415, 0.0], [-0.001, 2.191, 35.591]], "species": ["Ni", "Ni", "Ni", "Ni", "Ni", "Ni", "Ni", "Ni", "Ni", "Ni", "Ni", "Ni", "Ti", "Ti", "Ti", "Ti", "Ti", "Ti", "Ni", "Ni", "Ni", "Ni", "Ni", "Ni", "Ti", "Ni", "Ni", "Ti", "P", "P", "P", "P", "P", "Ni", "Ni", "Ni", "Ni", "Ni", "Ni", "P", "Ni", "Ni", "Ni", "Ni", "P", "Ni", "Ni", "Ni", "Ni", "P", "P", "Ti", "Ga", "Ga", "Ga", "Ga", "Ga", "Ga", "Ga", "Ga", "P", "P", "P", "P", "P", "P", "P", "P", "Ga", "Ga", "Ga", "Ga", "Ga", "Ga", "Ga", "Ga", "P", "P", "P", "P", "P", "P", "P", "P", "Ga", "Ga", "Ga", "Ga", "Ga", "Ga", "Ga", "Ga", "P", "P", "P", "P", "P", "P", "P", "P", "Ga", "Ga", "Ga", "Ga", "Ga", "Ga", "Ga", "Ga", "P", "P", "P", "P", "P", "P", "P", "P", "Ga", "Ga", "Ga", "Ga", "Ga", "Ga", "Ga", "Ga", "P", "P", "P", "P", "P", "P", "P", "P", "Ga", "Ga", "Ga", "Ga", "Ga", "Ga", "Ga", "Ga", "P", "P", "P", "P", "P", "P", "P", "P", "Ga", "Ga", "Ga", "Ga", "Ga", "Ga", "Ga", "Ga", "P", "P", "P", "P", "P", "P", "P", "P", "Ga", "Ga", "Ga", "Ga", "Ga", "Ga", "Ga", "Ga", "P", "P", "P", "P", "P", "P", "P", "P", "Ni", "Ni", "Ni", "Ni", "Ni", "Ni", "Ti", "Ti", "Ti", "Ti", "Ti", "Ti", "Ni", "Ni", "Ni", "Ni", "Ni", "Ni", "Ti", "Ti", "Ti", "Ni", "Ni", "Ni", "Ni", "Ni", "Ni", "Ni", "Ni", "Ni", "Ni", "Ni", "Ni", "Ni", "Ni", "Ni", "Ni", "Ni", "Ni", "Ti", "Ti", "Ti", "Ni", "Ni", "Ni", "Ni", "Ni", "Ni", "Ni", "Ni", "Ni", "Ti", "Ti", "Ti", "Ti", "Ti", "Ti", "Ni", "Ni", "Ni", "Ni", "Ni", "Ni", "Ni", "Ni", "Ni", "Ti", "Ti", "Ti", "Ni", "Ni", "Ni", "Ni", "Ni", "Ni", "Ni", "Ni", "Ni", "Ni", "Ni", "Ni", "Ni", "Ni", "Ni", "Ni", "Ni", "Ni", "Ti", "Ti", "Ti"], "cartesian_positions_angstrom": [[-0.002, 4.783, -14.558], [-0.002, 15.046, -14.529], [-0.002, 7.586, -14.474], [-0.002, 2.37, -14.464], [-0.002, 12.602, -14.435], [-0.002, 10.026, -14.386], [1.941, 13.876, -13.701], [5.764, 13.877, -13.701], [1.883, 3.549, -13.658], [5.822, 3.549, -13.658], [1.904, 8.764, -13.664], [5.8, 8.764, -13.664], [1.965, 11.35, -13.63], [5.739, 11.35, -13.63], [1.844, 1.017, -13.65], [5.86, 1.017, -13.65], [5.984, 6.142, -13.539], [1.72, 6.142, -13.539], [3.852, 7.422, -13.021], [3.852, 4.842, -12.888], [3.852, 15.18, -12.903], [3.852, 2.28, -12.865], [3.852, 9.916, -12.832], [3.852, 12.77, -12.78], [-0.001, 13.944, -12.29], [-0.002, 11.387, -12.165], [-0.002, 4.36, -12.183], [-0.001, 8.375, -12.058], [5.582, 4.416, -11.57], [2.123, 4.416, -11.57], [-0.002, 0.981, -11.587], [5.38, 7.895, -11.515], [2.324, 7.895, -11.514], [5.824, 15.256, -11.445], [1.88, 15.257, -11.445], [1.639, 2.342, -11.284], [6.065, 2.342, -11.284], [5.831, 10.066, -11.22], [1.873, 10.066, -11.221], [3.852, 11.247, -11.087], [2.076, 12.812, -11.113], [5.628, 12.812, -11.112], [6.55, 6.19, -10.85], [1.154, 6.19, -10.85], [3.852, 14.301, -10.827], [3.852, 6.3, -10.719], [3.852, 1.1, -10.648], [3.852, 3.496, -10.668], [3.852, 9.018, -10.386], [-0.001, 12.513, -10.162], [-0.001, 10.29, -10.091], [7.704, 4.131, -9.762], [5.375, 1.916, -9.035], [2.33, 1.916, -9.035], [5.32, 5.874, -8.844], [2.383, 5.874, -8.844], [5.75, 13.454, -8.835], [1.956, 13.454, -8.836], [5.474, 9.641, -8.771], [2.23, 9.641, -8.772], [1.898, 3.841, -7.605], [5.809, 3.841, -7.605], [5.8, 0.03, -7.581], [1.908, 0.03, -7.581], [1.926, 7.719, -7.449], [5.781, 7.719, -7.449], [1.972, 11.561, -7.433], [5.735, 11.56, -7.433], [3.853, 11.569, -6.061], [3.854, -0.016, -6.179], [3.854, 3.855, -6.172], [3.853, 7.727, -6.106], [-0.0, 11.554, -6.123], [-0.0, 0.003, -6.162], [-0.0, 3.858, -6.144], [-0.0, 7.703, -6.122], [3.854, 13.488, -4.769], [3.854, 1.927, -4.769], [3.854, 5.781, -4.769], [3.854, 9.634, -4.769], [0.0, 13.488, -4.769], [0.0, 1.927, -4.769], [0.0, 5.781, -4.769], [0.0, 9.634, -4.769], [5.781, 9.634, -3.406], [5.781, 13.488, -3.406], [5.781, 1.927, -3.406], [5.781, 5.781, -3.406], [1.927, 9.634, -3.406], [1.927, 13.488, -3.406], [1.927, 1.927, -3.406], [1.927, 5.781, -3.406], [5.781, 11.561, -2.044], [5.781, 0.0, -2.044], [5.781, 3.854, -2.044], [5.781, 7.708, -2.044], [1.927, 11.561, -2.044], [1.927, 0.0, -2.044], [1.927, 3.854, -2.044], [1.927, 7.708, -2.044], [0.0, 7.708, -0.681], [0.0, 11.561, -0.681], [0.0, 0.0, -0.681], [0.0, 3.854, -0.681], [3.854, 7.708, -0.681], [3.854, 11.561, -0.681], [3.854, 0.0, -0.681], [3.854, 3.854, -0.681], [0.0, 9.634, 0.681], [0.0, 13.488, 0.681], [0.0, 1.927, 0.681], [0.0, 5.781, 0.681], [3.854, 9.634, 0.681], [3.854, 13.488, 0.681], [3.854, 1.927, 0.681], [3.854, 5.781, 0.681], [1.927, 5.781, 2.044], [1.927, 9.634, 2.044], [1.927, 13.488, 2.044], [1.927, 1.927, 2.044], [5.781, 5.781, 2.044], [5.781, 9.634, 2.044], [5.781, 13.488, 2.044], [5.781, 1.927, 2.044], [1.927, 7.708, 3.406], [1.927, 11.561, 3.406], [1.927, 0.0, 3.406], [1.927, 3.854, 3.406], [5.781, 7.708, 3.406], [5.781, 11.561, 3.406], [5.781, 0.0, 3.406], [5.781, 3.854, 3.406], [3.854, 3.854, 4.769], [3.854, 7.708, 4.769], [3.854, 11.561, 4.769], [3.854, 0.0, 4.769], [7.708, 3.854, 4.769], [7.708, 7.708, 4.769], [7.708, 11.561, 4.769], [7.708, 0.0, 4.769], [3.853, 5.781, 6.174], [3.853, 9.614, 6.118], [3.853, 13.488, 6.098], [3.853, 1.947, 6.118], [7.707, 5.781, 6.138], [7.707, 9.629, 6.133], [7.707, 13.488, 6.122], [7.707, 1.932, 6.133], [5.765, 13.487, 7.459], [1.94, 13.487, 7.459], [5.769, 9.615, 7.484], [5.769, 1.945, 7.483], [1.937, 9.615, 7.484], [1.937, 1.945, 7.483], [1.9, 5.781, 7.537], [5.807, 5.782, 7.537], [5.73, 11.553, 8.796], [1.975, 11.553, 8.796], [1.975, 0.006, 8.794], [5.729, 0.005, 8.794], [5.798, 7.72, 8.914], [5.798, 3.841, 8.912], [1.907, 3.84, 8.911], [1.907, 7.72, 8.914], [-0.001, 11.534, 10.031], [-0.002, 0.022, 10.028], [3.852, 11.528, 10.256], [3.852, 15.441, 10.255], [3.852, 3.893, 10.266], [3.852, 7.671, 10.27], [-0.001, 7.721, 10.34], [7.706, 3.84, 10.336], [-0.001, 13.487, 11.275], [3.852, 1.946, 11.636], [3.852, 9.614, 11.647], [3.853, 13.484, 11.719], [3.852, 5.781, 11.719], [-0.001, 5.777, 11.811], [-0.002, 10.025, 11.827], [-0.002, 1.526, 11.825], [5.795, 10.746, 12.903], [1.906, 0.794, 12.902], [1.909, 10.746, 12.902], [5.798, 0.794, 12.902], [5.771, 5.775, 12.925], [1.933, 5.775, 12.925], [5.952, 3.236, 13.012], [1.751, 3.236, 13.012], [1.75, 8.31, 13.024], [5.953, 8.311, 13.024], [6.009, 13.47, 12.996], [1.696, 13.471, 12.996], [3.852, 12.121, 13.647], [3.852, 14.83, 13.639], [3.852, 7.01, 13.772], [3.852, 4.537, 13.765], [3.852, 9.614, 13.812], [3.852, 1.932, 13.798], [-0.002, 10.872, 14.296], [-0.002, 0.666, 14.294], [-0.002, 5.774, 14.391], [-0.002, 3.218, 14.672], [-0.002, 8.327, 14.683], [-0.002, 13.471, 14.713], [5.785, 12.139, 15.155], [1.918, 12.14, 15.155], [1.916, 14.807, 15.143], [5.786, 14.807, 15.143], [5.779, 4.498, 15.221], [1.924, 7.046, 15.231], [1.924, 4.498, 15.222], [5.779, 7.046, 15.231], [1.924, 9.598, 15.262], [1.924, 1.947, 15.245], [5.779, 9.597, 15.262], [5.779, 1.947, 15.245], [3.851, 10.918, 15.886], [3.851, 0.62, 15.861], [3.851, 5.769, 15.941], [3.852, 13.476, 15.809], [3.851, 8.313, 15.98], [3.851, 3.228, 15.968], [-0.002, 12.184, 16.684], [-0.002, 1.936, 16.704], [-0.002, 7.079, 16.714], [-0.002, 14.76, 16.675], [-0.002, 4.464, 16.706], [-0.002, 9.609, 16.717], [1.933, 13.474, 17.387], [1.919, 3.202, 17.466], [1.921, 8.337, 17.48], [1.938, 0.625, 17.441], [1.94, 5.771, 17.484], [1.94, 10.91, 17.479], [5.764, 0.625, 17.441], [5.762, 5.771, 17.484], [5.762, 10.91, 17.479], [5.77, 13.474, 17.387], [5.783, 3.202, 17.466], [5.781, 8.337, 17.48], [3.851, 14.697, 18.198], [3.851, 4.425, 18.262], [3.851, 9.552, 18.262], [3.851, 12.264, 18.216], [3.851, 1.967, 18.225], [3.851, 7.104, 18.267], [-0.003, 13.47, 18.897], [-0.003, 3.23, 18.948], [-0.003, 8.34, 18.945], [-0.003, 0.617, 18.979], [-0.003, 5.768, 18.975], [-0.003, 10.932, 19.008], [5.776, 14.753, 19.679], [5.769, 4.478, 19.704], [5.777, 9.614, 19.731], [1.926, 14.752, 19.679], [1.934, 4.478, 19.704], [1.925, 9.614, 19.731], [5.772, 1.918, 19.672], [5.764, 7.067, 19.705], [5.779, 12.216, 19.719], [1.93, 1.918, 19.671], [1.938, 7.067, 19.704], [1.923, 12.216, 19.719], [3.851, 13.486, 20.385], [3.851, 3.188, 20.43], [3.851, 8.319, 20.461], [3.851, 0.638, 20.413], [3.851, 5.754, 20.515], [3.851, 10.898, 20.39]]}}], "notes_on_the_results": {"notes": ["in cell 1 the two interfaces together are rich in the semiconductor's anions, as the search could choose among a face's endings and add atoms; a real contact with fewer to draw on could have another barrier", "in its cell the two crystals have mixed, so the interface isn't abrupt: the barrier there is that of the mixed layer found, and not of the contact's own crystal and face, and the interface energy includes the heat of that reaction, as far as this thin cell and short search let it go", "the search could add or remove atoms at the chemical potentials given, as if from a reservoir, and the interface energy includes what that gained; had the two crystals been their only source, with pure elements left over, the same cells would give 1.11 J/m², or less if those elements reacted in turn"]}, "run_times": ["structure search with the learned potential PET-MAD (270 atoms): 1,737 s on 16 vCPUs (AMD EPYC).", "r²SCAN relaxation in our DFT code (270 atoms): 406 s on 60 vCPUs (Intel Xeon).", "r²SCAN single point in our DFT code (270 atoms): 2,172 s on 60 vCPUs (Intel Xeon)."]}